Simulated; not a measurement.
{"formula": "Sn6NbOF15", "space_group": "Cc", "property": "orbital make-up of the electronic states", "method": {"name": "r²SCAN, with Löwdin's projections of the states", "program": "our DFT code", "known_error": "In our tests on 61 crystals, our DFT code and VASP agreed within 0.05 eV on a centre and 1 point on a share nine times in ten, but another choice of orbitals often changes a share by 10 to 60% of itself, and typically moves a centre by 0.1 eV, or by 0.3 for an early metal's d and 0.7 for a metal's p."}, "notes": ["Our DFT code projects the states on free atoms' orbitals, made orthogonal by Löwdin's method, and our own script averages over energy, so counts and shares are approximate.", "A shell's centre is the mean energy of the middle 80% of its filled states, over all its element's atoms, and its marks are the means around their 10% and 90% points. Its count includes its share of the bonds, so a formally empty shell has one too.", "What a shell has below the lowest energy that is counted, as in the 2s bands of N, O and F, is left out, so its count can be short.", "Energies are from the valence-band top, and states are counted down to −12 eV, or −17 for Sn 5s. A shell may have gaps between its marks, so its centre is a mean and needn't be a level. Weight in a distant band can pull a mark far out, and the centre too.", "The shares of the highest filled and the lowest empty state are means over any states that are degenerate with them. Those within 0.3 eV can differ, since a flatter band nearby can outweigh that state.", "The rest of the states lies in shells that aren't named, such as most elements' outer s, or in no orbital, as between the atoms. Most metals' empty p shells aren't projected on, so their neighbours' counts and shares take in part of that weight.", "These states are calculated without spin–orbit coupling, which would split Sn 5p.", "The remaining notes are on the crystal's structure and ground state.", "In a wide-gap oxide of Ti, V, Nb, Ta, Mo or W, the gap in r²SCAN is typically 0 to 15% below the measured edge of absorption, by our tests."], "caution": "The crystal's structure or ground state is in some doubt; see the notes after the results.", "structure": {"cell": {"a": 18.792, "b": 7.964, "c": 10.87, "beta": 91.12}, "sites": [["Sn", "4a", 0, 0.0779, 0], ["Sn", "4a", 0.0583, 0.4109, 0.3465], ["Sn", "4a", 0.1312, 0.1834, 0.7263], ["Sn", "4a", 0.2818, 0.181, 0.4032], ["Sn", "4a", 0.3546, 0.4112, 0.7801], ["Sn", "4a", 0.4129, 0.0786, 0.128], ["Nb", "4a", 0.202, 0.3297, 0.0523], ["O", "4a", 0.1503, 0.3388, 0.9137], ["F", "4a", 0.0416, 0.3487, 0.7582], ["F", "4a", 0.0556, 0.1317, 0.5728], ["F", "4a", 0.0723, 0.0241, 0.8366], ["F", "4a", 0.1471, 0.5023, 0.1354], ["F", "4a", 0.1473, 0.1631, 0.1375], ["F", "4a", 0.2706, 0.4986, 0.5074], ["F", "4a", 0.2647, 0.3367, 0.2158], ["F", "4a", 0.2676, 0.1581, 0.001], ["F", "4a", 0.3399, 0.0224, 0.2927], ["F", "4a", 0.3573, 0.1324, 0.5543], ["F", "4a", 0.3699, 0.3478, 0.3676], ["F", "4a", 0.4234, 0.4953, 0.1529], ["F", "4a", 0.4452, 0.3796, 0.9035], ["F", "4a", 0.4666, 0.1215, 0.7249], ["F", "4a", 0.4905, 0.004, 0.4768]], "relaxed_in": "r²SCAN", "starting_structure": "a calculated one from the Alexandria database"}, "values": {"filled_shells": {"Sn 5s": {"electrons_per_atom": 1.7, "centre_eV": -3.04, "lower_mark_eV": -7.4, "upper_mark_eV": -0.3}, "Sn 5p": {"electrons_per_atom": 0.8, "centre_eV": -3.23, "lower_mark_eV": -5.7, "upper_mark_eV": -0.4}, "Nb 4d": {"electrons_per_atom": 2.3, "centre_eV": -5.23, "lower_mark_eV": -6.4, "upper_mark_eV": -2.5}, "O 2p": {"electrons_per_atom": 4.7, "centre_eV": -3.01, "lower_mark_eV": -5.4, "upper_mark_eV": -1.9}, "F 2p": {"electrons_per_atom": 5.6, "centre_eV": -4.13, "lower_mark_eV": -6.1, "upper_mark_eV": -2.8}}, "shares_within_0.3_eV_of_the_valence_band_top_percent": {"Sn 5s": 49, "F 2p": 28, "Sn 5p": 19, "O 2p": 3, "Nb 4d": 1, "the rest": 1}, "shares_within_0.3_eV_of_the_conduction_band_bottom_percent": {"Nb 4d": 73, "F 2p": 19, "Sn 5p": 3, "the rest": 4}, "shares_of_the_highest_filled_state_percent": {"Sn 5s": 50, "F 2p": 26, "Sn 5p": 18, "O 2p": 4, "Nb 4d": 1, "the rest": 1}, "shares_of_the_lowest_empty_state_percent": {"Nb 4d": 73, "F 2p": 19, "Sn 5p": 3, "the rest": 5}}, "ground_state": {"method": "r²SCAN", "program": "our DFT code", "energy_above_hull_meV_per_atom": 0, "magnetic_order": "none"}, "notes_on_the_results": {"notes": ["The remaining notes are on the crystal's structure and ground state.", "The crystal's relaxation moved far from the starting structure."]}, "run_times": {"this_property": ["Our DFT code, r²SCAN single point with density of states (46 atoms, 48 k-points, 320-point k-mesh for the density of states): 13 min on 16 vCPUs (Intel Xeon)."]}}